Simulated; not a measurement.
{"formula": "Fe2MnAl", "space_group": "I4mm", "property": "surface energy and work function", "of": {"face": "(1 0 1)", "terminations": ["half a plane of Fe, with Al at 0.82 Å beneath it as cut", "half a plane of Fe, with Mn at 0.83 Å beneath it as cut"]}, "method": {"name": "r²SCAN on a slab", "program": "dft", "known_error": "In our r²SCAN tests on four faces of Fe and Ni, work functions were 0.25 to 1.0 eV too low, and Fe's mean surface energy matched measurement; other magnets' are untested."}, "notes": ["The slab was started in the crystal's magnetic order, and no other was tried at the face.", "The surface stress is rough: in our test on one face of a metal, it went from 0.8 to 1.9 N/m with the mesh and the thickness.", "The moments are sizes, for each element's outermost atoms, however deep those lie. Each is within a sphere whose radius is about 0.4 of its atom's shortest bond, so a change in that bond at the face changes the value by that alone.", "The cut leaves half of one plane on each side, and a face that ends in a whole plane can have very different values.", "The cut breaks 19.4 Fe–Al (2.64 to 2.65 Å), 19.4 Fe–Mn (2.63 to 2.66 Å), 13.0 Fe–Fe (2.56 Å) and 13.0 Mn–Al (2.56 Å) bonds per nm², for the two new faces together.", "The slab's two sides differ, so its energy and stress are their means, and any pair of numbers is in the order of the terminations.", "The slab is bare and stoichiometric. A learned potential (PET-OMat) chose its cut and starting positions, from which r²SCAN relaxed it, with its middle held. A reconstruction may have been missed, and no other thickness was tried.", "The remaining notes are on the crystal's structure and ground state.", "r²SCAN puts the magnetic metals Cr, Fe and Co too low in energy beside many of their compounds, so one that has been made can seem unstable, most of all where that element is among its competing phases.", "A non-collinear magnetic order, of which none was calculated, may be lower.", "r²SCAN can give a metal moments that are too large, or that the real one lacks, and can choose the wrong order."], "caution": "The crystal's structure or ground state is in some doubt; see the notes after the results.", "structure": {"cell": {"a": 3.622, "c": 7.716}, "sites": [["Fe", "4b", 0, 0.5, 0], ["Mn", "2a", 0, 0, 0.2472], ["Al", "2a", 0, 0, 0.7484]], "relaxed_in": "r²SCAN", "starting_structure": "a calculated one from the Materials Project", "slab": {"atoms": 32, "thickness_A": 13.1, "surface_cell": {"a": 3.62, "b": 8.52, "gamma": 90.0}}}, "values": {"mean_surface_energy_J_per_m2": 2.14, "work_function_eV": [4.19, 3.93], "mean_tensile_surface_stress_averaged_over_directions_N_per_m": 2.1, "outer_atoms_move_out_from_slab_middle_A": [{"Fe": -0.25}, {"Fe": -0.16}], "moment_within_spheres_of_topmost_atoms_μB": [{"Fe": 2.76, "Mn": 3.29}, {"Fe": 2.87, "Mn": 3.96}], "their_moment_within_spheres_in_the_crystal_μB": [{"Fe": 2.53, "Mn": 3.38}, {"Fe": 2.53, "Mn": 3.38}]}, "ground_state": {"method": "r²SCAN", "program": "dft", "energy_above_hull_meV_per_atom": 80, "magnetic_order": "antiferromagnetic"}, "notes_on_the_results": {"notes": ["Another cut of this face gives 2.18 J/m², as the mean of its two sides.", "Another cut of this face gives 2.14 J/m².", "Another cut of this face gives 2.2 J/m², as the mean of its two sides.", "The remaining notes are on the crystal's structure and ground state.", "The crystal's structure is within 0.1 Å of space group I4/mmm.", "The crystal's relaxation began in space group Fm-3m with 4 atoms in the primitive cell, and didn't keep that symmetry.", "Another structure of this formula, one from the Materials Project in space group F-43m, lies 71 meV per atom below the crystal."]}, "run_times": {"this_property": ["The learned potential PET-OMat, first guess at the structure, which DFT may not use (8 atoms): 7 s on 4 vCPUs (AMD EPYC).", "The learned potential PET-OMat, screening and relaxations of candidate slabs, 3 runs (at most 96 atoms): from 28 s (1 face) to 3.1 min (13 faces) on 16 vCPUs, summing to 4.5 min.", "r²SCAN relaxation in a fixed cell, 7 runs (spin-polarised, cell with vacuum): from 2.2 min (16 atoms, 100 k-points, 4 steps) to 4.1 h (64 atoms, 30 k-points, 11 steps) on 16 vCPUs, summing to 4.8 h.", "r²SCAN single point, 10 runs (spin-polarised): from 71 s (8 atoms, 2,025 k-points) to 17 min (32 atoms, 105 k-points, cell with vacuum) on 16 vCPUs, summing to 58 min.", "r²SCAN single point (64 atoms, 60 k-points, spin-polarised, cell with vacuum): 20 min on 32 vCPUs (AMD EPYC).", "Together these used 104 vCPU-hours.", "These runs were for 7 cuts of its faces together."]}}